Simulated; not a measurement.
{"formula": "NiSn3(PO4)4", "space_group": "Pm", "property": "altermagnetism and spin splitting", "method": {"name": "r²SCAN+U (U = 2.4 eV on Ni)", "program": "dft", "known_error": "Its classing of a given order agreed with a second analysis for all 137 antiferromagnets in our tests, so it is as sure as the calculated order and structure."}, "notes": ["The values leave out spin–orbit coupling.", "The remaining notes are on the crystal's structure and ground state.", "In our tests on oxides of divalent Mn or Ni, the gap in r²SCAN with a U was mostly too narrow, by up to 1.8 eV.", "r²SCAN+U can choose the wrong magnetic order, or give one to a crystal that really has none."], "values": {"is_altermagnet": false, "largest_spin_moment_within_a_sphere_μB": 1.74}, "structure": {"cell": {"a": 4.98, "b": 6.018, "c": 10.054, "beta": 90.4}, "sites": [["Ni", "1a", 0.0382, 0, -0.0023], ["Sn", "1a", 0.3761, 0, 0.5099], ["Sn", "1b", 0.5359, 0.5, 0.9456], ["Sn", "1b", 0.8743, 0.5, 0.4421], ["P", "1a", 0.5703, 0, 0.8184], ["P", "1a", 0.7839, 0, 0.314], ["P", "1b", 0.1046, 0.5, 0.1227], ["P", "1b", 0.3569, 0.5, 0.6535], ["O", "1a", 0.0597, 0, 0.3842], ["O", "1a", 0.2719, 0, 0.8379], ["O", "1a", 0.6378, 0, 0.6681], ["O", "1a", 0.8114, 0, 0.1665], ["O", "1b", 0.1645, 0.5, 0.268], ["O", "1b", 0.2603, 0.5, 0.7985], ["O", "1b", 0.6568, 0.5, 0.6505], ["O", "1b", 0.7986, 0.5, 0.0972], ["O", "2c", 0.2442, 0.3001, 0.0495], ["O", "2c", 0.2277, 0.2958, 0.5803], ["O", "2c", 0.6082, 0.1933, 0.3749], ["O", "2c", 0.717, 0.2008, 0.8887]], "relaxed_in": "r²SCAN+U (U = 2.4 eV on Ni)", "starting_structure": "a calculated one from the Materials Project"}, "ground_state": {"method": "r²SCAN+U", "program": "dft", "energy_above_hull_meV_per_atom": 113, "magnetic_order": "antiferromagnetic"}, "notes_on_the_results": {"notes": ["In the calculated order, spins are parallel out to 4.98 Å, and opposed in all of the Ni–Ni pairs at 6.02 Å and in all at 7.81 Å. The real crystal's pattern can be another.", "It isn't an altermagnet, since a translation takes one spin's atoms to the other's, which makes the two spins' bands the same at every k-point. None of the orders that were searched is one."]}}